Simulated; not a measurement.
{"formula": "CaRuPtGe2", "space_group": "I-4m2", "property": "Bader charges", "method": {"name": "r²SCAN, with Bader's analysis of the density", "program": "our DFT code", "known_error": "In our tests on over 100 crystals, our DFT code's and VASP's mean charges of an element differed by 0.01 e in the median, and by about 0.3 e at most, in perchlorates, where our DFT code's match a calculation with all the electrons."}, "notes": ["A Bader charge is not an oxidation state: in a salt it's usually smaller, and in an alloy it also counts how the atoms share the space.", "Our own script averages the atoms' charges, and gives any maximum of the density on a bond between two like atoms of a non-metal or metalloid to those atoms.", "Electrons between the atoms, as in an electride, count as an atom's unless the density has a maximum there.", "The values leave out spin–orbit coupling."], "structure": {"cell": {"a": 4.165, "c": 10.466}, "sites": [["Ca", "2a", 0, 0, 0], ["Ru", "2c", 0, 0.5, 0.25], ["Pt", "2d", 0, 0.5, 0.75], ["Ge", "4e", 0, 0, 0.3756]], "relaxed_in": "r²SCAN", "starting_structure": "a calculated one from the Alexandria database"}, "values": {"mean_charges_e": {"Ca": 1.44, "Ru": -0.4, "Pt": -1.0, "Ge": -0.01}, "mean_basin_volumes_Å3": {"Ca": 13.5, "Ru": 19.3, "Pt": 22.4, "Ge": 17.8}}, "ground_state": {"method": "r²SCAN", "program": "our DFT code", "energy_above_hull_meV_per_atom": 0, "magnetic_order": "none"}, "run_times": {"this_property": ["Our DFT code, r²SCAN single point with Bader charges (5 atoms, 972 k-points): 20 s on 4 vCPUs (AMD EPYC)."]}}